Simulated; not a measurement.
{"formula": "NbFeSb", "space_group": "F-43m", "property": "relaxed structure and ground state", "method": {"name": "r²SCAN+D3", "program": "dft", "in_general": "The crystal is relaxed with density functional theory in a plane-wave PAW code, using r²SCAN+D3, with spin. That is r²SCAN, a meta-GGA functional, with the D3(BJ) correction for dispersion forces. DFT starts from a learned potential's guess (PET-MAD or PET-OMat) where that lies near the starting structure, and from the starting structure too where the guess goes far. A few collinear magnetic orders are tried wherever a moment survives, and the relaxation keeps the starting symmetry unless such an order lowers it. All this is at 0 K, for perfectly ordered crystals, without zero-point energy, spin–orbit coupling or a Hubbard U. D3 adds an attraction between pairs of atoms, whose strength goes by their elements and their numbers of neighbours. It is used with Becke–Johnson damping and without its three-body term. D4 has one, but its pair terms differ too, since they depend on charges and have other fitted numbers. In the binding between layers, chains or molecules, that difference outweighed the triples in about half of 38 crystals that we compared. For some elements the pairs' strength can change abruptly with the number of neighbours, which put steps of up to 75 meV per atom in the energies of their measured crystals as we scaled the cells. Such steps turned up with Cr, Mn, Fe, Co, Ni, Ge, Mo, Tc, Ru, Pd, In, Sn, W, Re, Tl and Pb, though seldom with some of them.", "caveats": ["r²SCAN puts the magnetic metals Cr, Fe and Co too low in energy beside many of their compounds, so one that has been made can seem unstable, most of all where that element is among its competing phases. In our tests, the formation energies of CoSb, Co₂P, Zr₂Co, HfCo₂, FeGe, FeSi and Cr₃Si lay about 0.1 to 0.2 eV per atom above measured ones, but those of Pt's alloys with Cr or Fe (CrPt₃, FePt, FePt₃ and Fe₃Pt) lay about as far below."]}, "notes": ["r²SCAN puts the magnetic metals Cr, Fe and Co too low in energy beside many of their compounds, so one that has been made can seem unstable, most of all where that element is among its competing phases. In our tests, the formation energies of CoSb, Co₂P, Zr₂Co, HfCo₂, FeGe, FeSi and Cr₃Si lay about 0.1 to 0.2 eV per atom above measured ones, but those of Pt's alloys with Cr or Fe (CrPt₃, FePt, FePt₃ and Fe₃Pt) lay about as far below.", "The dispersion term of r²SCAN+D3 can change abruptly with an atom's number of neighbours. As we scaled measured crystals' cells, this put steps of up to 43 meV per atom in the energies of some with Fe. We didn't check this crystal or its elements' references for such a step. One could make its cell and energy wrong."], "structure": {"cell": {"a": 5.897}, "sites": [["Nb", "4a", 0, 0, 0], ["Fe", "4c", 0.25, 0.25, 0.25], ["Sb", "4b", 0.5, 0.5, 0.5]], "relaxed_in": "r²SCAN+D3", "starting_structure": "a calculated one from the Materials Project", "before_relaxation": {"space_group": "F-43m", "cell": {"a": 5.941}, "sites": [["Nb", "4a", 0, 0, 0], ["Fe", "4c", 0.25, 0.25, 0.25], ["Sb", "4b", 0.5, 0.5, 0.5]]}}, "values": {"volume_Å3_per_atom": 17.09, "density_g_per_cm3": 8.76, "formation_energy_eV_per_atom": -0.283, "band_gap_eV": 0.75, "least_direct_gap_eV": 1.42, "magnetic_order": "none"}, "notes_on_the_results": {"notes": ["Relaxed NbFeSb: space group F-43m, 3 atoms in the primitive cell, 17.09 Å³ per atom, 8.76 g/cm³", "Neighbours: Nb has 4 Fe at 2.55 Å and 6 Sb at 2.95 Å. Fe has 4 Nb at 2.55 Å and 4 Sb at 2.55 Å. Sb has 4 Fe at 2.55 Å and 6 Nb at 2.95 Å.", "Formation energy: −0.283 eV per atom, from bcc Nb (space group Im-3m), ferromagnetic bcc Fe (space group Im-3m) and rhombohedral Sb (space group R-3m).", "Magnetism: no moments survive from a start with parallel spins.", "Band gap (r²SCAN+D3): 0.75 eV, indirect, from L to X. The least direct gap is 1.42 eV, at X."]}, "run_times": {"this_calculation": ["r²SCAN+D3 single point, 3 runs (3 atoms): from 5 s (6×6×6 k-mesh, spin-polarised) to 5 s (9×9×9 k-mesh) on 4 vCPUs, summing to 15 s.", "r²SCAN+D3 relaxation (3 atoms, 7×7×7 k-mesh, 5 steps): 7 s on 4 vCPUs (Intel Xeon).", "r²SCAN+D3 single point with band energies, 2 runs (3 atoms, 432 k-points): 4 s (bands at 20 k-points) and 6 s (bands at 98 k-points) on 4 vCPUs.", "s-dftd3, D3 dispersion energies at several volumes (3 atoms): 1 s on 4 vCPUs (AMD EPYC).", "Together these used 2.2 vCPU-minutes."]}}